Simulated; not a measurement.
{"formula": "Ti9C4O2", "space_group": "P-3c1", "property": "relaxed structure and formation energy", "method": {"name": "r²SCAN", "program": "dft", "known_error": "On alloys and other crystals with few anions or none in our tests, it missed measured formation enthalpies by 0.05 eV per atom and volumes by 1.5% on average. Its competing phases and elements may have used any of our builds. Put on one zero, their energies agreed within 0.13 meV per atom in nine of ten, but about one magnetic run in fifty ended in another state."}, "notes": ["A learned potential took the relaxation's first steps, and DFT finished it. No distortion of lower symmetry was looked for, except any that an order of spins or orbitals brings, so the crystal may be unstable against one.", "The hull is built from a list of measured and predicted phases of these elements, in the same method. Most of those were relaxed by a learned potential and then loosely by DFT, which in a few left the potential's cell as it was.", "In our tests the cohesive energies of 22 transition metals missed by 0.4 eV per atom on average, and a compound carries its elements' errors in proportion.", "The states at the Fermi level are averaged over about 0.1 eV.", "A label such as Ti1 counts that element's sites, in the structure's order.", "The formation energy is relative to ω-Ti (lower in r²SCAN than its usual form), graphite and O₂ molecules.", "Our list of phases has no other structure of this formula, so none was compared."], "caution": "Some of these results are doubtful; see the notes after them.", "structure": {"cell": {"a": 5.249, "c": 14.631}, "sites": [["Ti", "6f", 0.3246, 0, 0.25], ["Ti", "12g", 0.0118, 0.3434, 0.5821], ["C", "4d", "1/3", "2/3", 0.1746], ["C", "4d", "1/3", "2/3", 0.4928], ["O", "4c", 0, 0, 0.1623]], "relaxed_in": "r²SCAN", "before_relaxation": {"source": "a calculated one from the Alexandria database", "space_group": "P-3c1", "cell": {"a": 5.271, "c": 14.678}, "sites": [["Ti", "6f", 0.3247, 0, 0.25], ["Ti", "12g", 0.012, 0.3438, 0.582], ["C", "4d", "1/3", "2/3", 0.1744], ["C", "4d", "1/3", "2/3", 0.4928], ["O", "4c", 0, 0, 0.1619]]}}, "values": {"formation_energy_eV_per_atom": -1.305, "energy_above_hull_meV_per_atom": 91, "cohesive_energy_eV_per_atom": 6.52, "band_gap_eV": 0.0, "states_at_fermi_level_per_eV_per_atom": 0.69, "unenhanced_sommerfeld_coefficient_mJ_per_K2_per_mol_of_atoms": 1.63, "density_g_per_cm3": 4.86, "volume_Å3_per_atom": 11.64, "magnetic_order": "ferromagnetic", "kind_of_order_is_decided_in_this_method": false, "net_moment_μB_per_formula_unit": 0.77, "dimensions_of_bonding": 3, "is_polar": false, "nearest_neighbours_Å": {"Ti–C": 2.09, "Ti–O": 2.13}, "neighbours": {"Ti1": "2 C at 2.09 Å, 2 O at 2.13 Å and 12 Ti at 2.95 to 3.07 Å", "Ti2": "3 C (1 at 2.10, 1 at 2.14 and 1 at 2.17 Å), 1 O at 2.13 Å and 12 Ti at 2.93 to 3.09 Å", "C1": "6 Ti (3 at 2.09 and 3 at 2.17 Å)", "C2": "6 Ti (3 at 2.10 and 3 at 2.14 Å)", "O": "6 Ti at 2.13 Å"}, "lowest_mixture_of_other_formulas": [{"formula": "Ti6C3O2", "space_group": "C2/m", "share_of_atoms": 0.489, "formation_energy_eV_per_atom": -1.682, "structure_is_from": "Alexandria"}, {"formula": "Ti3C2", "space_group": "Fddd", "share_of_atoms": 0.333, "formation_energy_eV_per_atom": -0.903, "structure_is_from": "Alexandria"}, {"formula": "Ti3O", "space_group": "Cmmm", "share_of_atoms": 0.178, "formation_energy_eV_per_atom": -1.531, "structure_is_from": "our own calculations"}], "energy_above_that_mixture_meV_per_atom": 91}, "notes_on_the_results": {"notes": ["Through its 2 C and 2 O, Ti1 shares edges with 4 Ti, and corners with 12 Ti (Ti–C/O–Ti 91 to 176°). Through its 3 C and 1 O, Ti2 shares edges with 4 Ti, and corners with 12 Ti (Ti–C/O–Ti 90 to 176°).", "The Ti₃O in the mixture lies 6 meV per atom below a measured form, which is in space group P-31c (COD 1529954).", "The magnetic order is undecided, since the lowest states are too close to rank with confidence. DFT often gives a metal weak moments that the real one lacks, so this one's may not be real."]}, "run_times": {"relaxation_and_ground_state": ["The learned potential PET-MAD, first guess at the structure, which DFT may not use (30 atoms): 14 s on 4 vCPUs (Intel Xeon).", "r²SCAN single point, 6 runs (30 atoms): from 13 s (144 k-points, light settings) to 3.6 min (400 k-points, spin-polarised) on 4 vCPUs, summing to 6.0 min.", "r²SCAN single point, 3 runs (spin-polarised, light settings): from 3 s (30 atoms, 144 k-points) to 8 s (60 atoms, 72 k-points) on one H100 GPU, summing to 18 s.", "r²SCAN single point, 2 runs (spin-polarised, light settings): 25 s (30 atoms, 144 k-points) and 61 s (60 atoms, 72 k-points) on 16 vCPUs (Intel Xeon 6975P-C).", "r²SCAN relaxation (30 atoms, 144 k-points, spin-polarised, 5 steps): 34 s on 16 vCPUs (Intel Xeon).", "r²SCAN single point with band energies (30 atoms, 400 k-points, bands at 122 k-points, spin-polarised): 5 s on one H100 GPU.", "Together these used 57 vCPU-minutes and 23 s of an H100."]}}